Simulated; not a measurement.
{"formula": "Ca3RhC4", "space_group": "C2/m", "property": "Bader charges", "method": {"name": "r²SCAN, with Bader's analysis of the density", "program": "our DFT code", "known_error": "In our tests on over 100 crystals, our DFT code's and VASP's mean charges of an element differed by 0.01 e in the median, and by about 0.3 e at most, in perchlorates, where our DFT code's match a calculation with all the electrons."}, "notes": ["Sites are numbered by element in the order of the structure's list, and are given only where an element's atoms differ by 0.05 e or more.", "A Bader charge is not an oxidation state: in a salt it's usually smaller, and in an alloy it also counts how the atoms share the space.", "Our own script averages the atoms' charges, and gives any maximum of the density on a bond between two like atoms of a non-metal or metalloid to those atoms.", "Electrons between the atoms, as in an electride, count as an atom's unless the density has a maximum there."], "structure": {"cell": {"a": 17.018, "b": 3.747, "c": 4.047, "beta": 96.2}, "sites": [["Ca", "2a", 0, 0, 0], ["Ca", "4i", 0.176, 0, 0.7249], ["Rh", "2d", 0, 0.5, 0.5], ["C", "4i", 0.324, 0, 0.7595], ["C", "4i", 0.3953, 0, 0.6803]], "relaxed_in": "r²SCAN", "starting_structure": "a calculated one from the Open Quantum Materials Database"}, "values": {"mean_charges_e": {"Ca": 1.43, "Rh": -0.67, "C": -0.9}, "charges_of_unlike_sites_e": {"Ca1": 1.34, "Ca2": 1.47, "C1": -0.86, "C2": -0.95}, "mean_basin_volumes_Å3": {"Ca": 13.4, "Rh": 23.8, "C": 16.1}}, "ground_state": {"method": "r²SCAN", "program": "our DFT code", "energy_above_hull_meV_per_atom": 24, "magnetic_order": "none"}, "run_times": {"this_property": ["Our DFT code, r²SCAN single point with Bader charges (8 atoms, 720 k-points): 9 s on 16 vCPUs (AMD EPYC)."]}}